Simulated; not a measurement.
{"material": "amorphous Ge₇Te₅₄S₃₉", "family": "infrared chalcogenide glasses", "design": {"base": "Te", "second": "Ge", "second_percent": 7, "third": "S", "third_percent": 39, "fourth": null, "fourth_percent": 0}, "nominal_atomic_percent": {"Ge": 7.0, "S": 39.0, "Te": 54.0}, "method": "One cell of this glass. A learned potential (a NEP) made a melt of about 100 atoms at 1400 K. The DFT code then cooled it on r²SCAN+rVV10's own forces, from 1200 to 300 K at 14 K/ps under 0.3 GPa, at Γ, with large-core PAW datasets, a cutoff of 300 eV, a smearing of 0.15 eV, steps of 7 fs and a loose convergence of the electrons. It then relaxed the atoms and the volume at 0 K, with its usual datasets. One cell's values scatter about the glass's. The load was chosen to bring six trial glasses near their measured densities when a learned potential cooled them. So fast a quench leaves more disorder than a real glass has, and the composition may really crystallise or unmix. The DFT code calculated the cells in r²SCAN+rVV10 at Γ, without spin. A cell counts as relaxed if no force is over 0.15 eV/Å. A learned potential proposes how the ions follow a strain or a field, and directions in which it slides are pinned. That can leave one cell's modulus a fifth too high. The moduli are Voigt's averages, an upper bound. Neighbours are counted within 0.4 Å of the sum of their covalent radii but not across four-membered rings, and their means are over the atoms. The mean bond length averages each kind of bond's median. The formation energy is from the elements' crystals, in the same build and at the same cutoff but on their own k-meshes, with no correction. The electrons' responses are plain r²SCAN's. ε∞ and the Born charges are by perturbation theory, on a shifted 2×2×2 mesh. The spectrum is the DFT code's, of independent electrons on a 2×2×2 mesh, with the empty bands raised by HSE06's shift. Tauc's line is fitted where α is 100,000 to 400,000 per cm. The index is at 1550 nm, from that spectrum alone. The index leaves out the defects' absorption, below the Tauc gap or under 0.25 eV in r²SCAN. From that cut up to the foot of the range of Tauc's fit, or to 0.2 eV above the cut if that is higher, ε₂ is capped by a curve of Tauc's form, (1 − cut/E)², which is scaled to meet the spectrum there, so that ε₂ falls to zero with no step. That shape is a choice. The cut, and the share of ε₂ that the cap keeps, are the whole glass's. A nearly gapless cell's index can be a fifth from the others'. In plain r²SCAN this cell's gap is 0.51 eV at Γ, but 0.45 eV on the spectrum's mesh, so a gap at Γ overstates its band gap.", "check_against_measurements": "None of these values has been checked against measurements.", "atoms_in_the_cell": {"Ge": 7, "S": 39, "Te": 54}, "density_g_per_cm3": 4.35, "youngs_modulus_gpa": null, "mean_coordination": 2.22, "mean_bond_length_angstrom": 2.505, "formation_energy_ev_per_atom": 0.043, "static_dielectric_constant": 15.948, "refractive_index": 3.248, "tauc_gap_ev": 1.088, "bulk_modulus_gpa": null, "shear_modulus_gpa": null, "electronic_dielectric_constant": 10.095, "hse06_gap_between_levels_at_gamma_ev": 0.782, "failures": [], "structure_relaxed_by_dft": {"cubic_cell_side_angstrom": 14.891, "positions_angstrom": {"Ge": [[8.042, 10.801, 3.683], [7.974, 7.522, 3.29], [11.093, 5.964, 4.74], [4.701, 11.635, 3.493], [6.37, 0.292, 13.783], [4.288, 14.389, 1.676], [13.151, 5.442, 2.138]], "S": [[6.465, 8.253, 4.844], [1.373, 11.109, 14.05], [8.981, 5.675, 4.029], [8.664, 7.828, 13.678], [7.959, 1.465, 7.856], [0.934, 13.162, 11.568], [6.422, 1.439, 11.908], [9.393, 9.191, 2.895], [3.953, 2.18, 8.92], [8.05, 6.574, 10.09], [7.319, 10.015, 5.665], [8.973, 2.23, 4.793], [11.777, 14.337, 7.996], [9.884, 10.885, 14.367], [14.354, 3.998, 1.005], [0.634, 2.666, 9.954], [7.139, 3.294, 8.545], [10.68, 11.487, 6.887], [4.387, 11.921, 12.294], [5.183, 6.763, 12.752], [12.185, 4.255, 3.789], [5.41, 13.208, 4.832], [3.358, 12.354, 1.859], [1.083, 10.425, 4.322], [7.25, 13.102, 13.47], [2.798, 0.856, 2.609], [7.446, 1.313, 5.903], [8.213, 9.824, 13.916], [10.615, 1.103, 5.129], [5.64, 11.9, 13.886], [6.782, 7.031, 1.482], [6.366, 10.784, 2.237], [5.245, 3.298, 7.778], [4.209, 14.863, 14.349], [4.336, 8.557, 13.228], [9.272, 12.591, 3.992], [11.518, 12.261, 8.539], [14.396, 6.986, 3.187], [2.281, 6.061, 10.535]], "Te": [[3.212, 6.616, 6.49], [6.591, 14.68, 2.817], [9.907, 3.388, 10.521], [3.614, 2.918, 14.687], [14.704, 10.943, 6.304], [8.977, 10.392, 10.416], [0.715, 9.372, 0.642], [6.985, 4.57, 1.169], [14.394, 13.403, 2.028], [10.524, 12.057, 12.257], [3.934, 6.254, 3.764], [4.313, 14.61, 8.585], [2.658, 2.623, 5.417], [4.681, 6.176, 10.435], [14.3, 8.059, 9.779], [4.925, 3.76, 4.175], [11.887, 2.287, 6.992], [9.891, 0.67, 11.238], [13.711, 8.353, 7.001], [10.906, 4.102, 14.559], [13.775, 4.09, 9.006], [2.826, 14.04, 6.305], [12.34, 8.174, 3.942], [12.325, 4.208, 11.453], [1.533, 4.885, 2.159], [12.38, 8.55, 13.44], [12.189, 0.068, 2.349], [1.203, 4.815, 6.317], [3.039, 5.697, 14.855], [2.064, 9.345, 10.156], [1.03, 11.828, 9.55], [10.509, 8.336, 7.548], [14.283, 1.774, 5.641], [7.761, 8.264, 8.386], [5.323, 11.493, 8.535], [7.737, 1.43, 0.744], [7.648, 12.691, 9.429], [12.889, 10.202, 11.096], [13.656, 0.433, 13.367], [0.023, 7.445, 13.703], [11.249, 0.207, 14.594], [4.094, 2.601, 11.956], [9.85, 7.398, 11.588], [0.177, 14.395, 7.131], [11.02, 5.601, 7.319], [8.601, 12.759, 6.413], [14.221, 12.321, 13.22], [8.351, 4.452, 13.657], [3.389, 9.709, 4.698], [12.403, 0.06, 10.282], [11.22, 6.647, 0.845], [1.03, 0.581, 0.958], [1.422, 4.076, 11.745], [4.955, 9.911, 10.989]]}}, "notes_on_the_results": {"why_null": "Values of youngs_modulus_gpa, bulk_modulus_gpa and shear_modulus_gpa that aren't known to be sound are left out."}, "run_times": ["melt and quench on a learned NEP in LAMMPS, and an anneal on PET-MAD-S 1.6, of which only 4 hot melts are used here, 6 runs (100 atoms): 937 to 1,115 s each on 4 vCPUs (AMD EPYC).", "r²SCAN+rVV10 dynamics in the DFT code, for one of a quench's four stages, 16 runs (100 atoms): 235 to 479 s each on one H100.", "r²SCAN+rVV10 relaxation, 4 runs (100 atoms): 156 to 646 s each on 8 vCPUs (Intel Xeon).", "r²SCAN optical spectrum and HSE06 levels in the DFT code, 4 runs (100 atoms): 94 to 105 s each on 16 vCPUs (AMD EPYC).", "r²SCAN+rVV10 elastic constants in the DFT code, with the ions' moves proposed by the learned potential PET-MAD-S 1.6, 4 runs (100 atoms): 285 to 319 s each on 16 vCPUs (AMD EPYC, Intel Xeon).", "r²SCAN response to a field in the DFT code, 3 runs (100 atoms): 19 to 29 s each on one H100.", "r²SCAN+rVV10 force constants in the DFT code, along moves proposed by the learned potential PET-MAD-S 1.6, 3 runs (100 atoms): 149 to 206 s each on 16 vCPUs (AMD EPYC, Intel Xeon)."]}